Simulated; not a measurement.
{"material": "amorphous SiO₂/largely crystalline HfO₂ with an oxide layer of 75% Pb and 25% Th", "family": "dipole layers between amorphous silica and largely crystalline hafnia", "design": {"dopant": "Pb", "codopant": "Th", "share": 25}, "added_cations_1e14_per_cm2": {"Pb": 5.44, "Th": 1.81}, "method": "Learned potentials made this structure. NEP89 quenched the two films, and PET-MAD relaxed them, and then, with every mass set to 25 u, melted the middle of the stack at 5000 K, held it at 3200 K for 4.5 ps, cooled it to 1400 K in 9 ps and then to 100 K, and relaxed it. r²SCAN at 500 eV (PAW, Γ point, dipole correction) then relaxed it for up to 12 steps, towards 0.12 eV/Å. Atoms tagged 0 stayed where the potentials put them, and those tagged 2 moved as one body. The undoped stacks' and crystalline oxides' values were calculated beforehand in the DFT code, with the same PAW files. A threshold shift is the vacuum step of a blank, which is the same stack with a layer of HfO₂, less this stack's.", "check_against_measurements": "This method missed its check: for six elements, differences between mean shifts were 0.32 V off, where 0.25 was allowed and predicting no change gives 0.44. That supports a large change's direction, and not its size. The other quantities are unchecked. No measured shift was compared for Pb. No measured shift was compared for Th.", "limits": "There is no silicon channel, gate metal or fixed charge, and the layer was put at the interface by hand. The potentials have no explicit long-range electrostatics. PET-MAD's energies favour large dipoles more than r²SCAN's do, so it probably exaggerates differences between layers. The slab's free faces can set its gap. The melt's height is fixed by an assumed volume for each oxide, which the added thickness mostly repeats.", "note": "This is one small glass. Its step scatters from glass to glass by 0.6 to 1.2 V, depending on the layer, so only the mean of many is a prediction. A state's shares are as the DFT code divides it among the atoms, and another division would give other shares.", "zero_of_the_shifts": "The blank only adds HfO₂ to HfO₂, which should shift nothing, yet its vacuum step lies 0.26 ± 0.05 V from that of the stack with no layer, for an unknown cause. So the zero of these shifts is unsure by about that much, and those from the blank were mostly more negative than the measured ones.", "threshold_shift_of_all_cells_V": {"mean": -0.705, "standard_error": 0.078, "cells": 128, "mean_from_the_stack_with_no_layer": -0.44}, "r2SCAN": {"vacuum_step_hafnia_less_silica_eV": -0.11, "slab_gap_eV": 3.723, "highest_filled_state_shares": {"Si": 0.0, "O": 0.96, "Hf": 0.04, "Pb": 0.0, "Th": 0.0}, "lowest_empty_state_shares": {"Si": 0.02, "O": 0.45, "Hf": 0.1, "Pb": 0.41, "Th": 0.02}, "threshold_shift_V": -1.308, "largest_force_left_eV_per_angstrom": 0.116, "dopants": {"Pb": {"effective_coordination_number": 3.87, "oxygen_bond_angstrom": 2.409, "share_of_its_oxygens_on_Si": 0.4, "share_of_its_oxygens_on_Hf": 0.65}, "Th": {"effective_coordination_number": 5.89, "oxygen_bond_angstrom": 2.382, "share_of_its_oxygens_on_Si": 0.23, "share_of_its_oxygens_on_Hf": 0.77}}, "Si_O_Si_bridges": 42, "oxygens_on_one_Si": 12, "O_O_bonds": 0}, "structure_from_the_learned_potentials": {"cell_angstrom": [10.5, 10.5, 30.0], "elements": "Si O O Si Si Si Si O O Si Si O Si O O O O O O Si O O Si O O O O Si O Si O Si O O O O O O Si O O O Si O Si O Si Si O Si O Si Si O O Si O O O O O O O Si O Si O O O O O O O O O Hf Hf Hf O O O Hf O Hf O Hf O Hf Hf Hf O O O Hf O O Hf Hf O O Hf Hf O O O Hf O O Hf O O Hf O O O O O Hf Hf O O Hf O O Hf O O Hf Hf O O O O O O O O O O O Hf O O O O O O O O Pb O Pb O Pb O O Pb Th Th Pb Pb O", "tags": "000110000011010101110110011001011111011101001111100011011110010010101010121212222212222122112112112121211122111211212122112212222111211211211122111111111111111111", "positions_angstrom": [[0.76, 0.581, 6.085], [4.452, 4.374, 8.251], [8.65, 3.185, 6.974], [3.94, 3.48, 12.097], [10.004, 5.355, 10.447], [4.683, 7.5, 6.785], [5.706, 1.906, 6.178], [0.191, 9.733, 6.792], [2.17, 0.05, 5.433], [8.631, 1.666, 6.385], [6.178, 7.28, 10.808], [4.574, 7.3, 10.582], [9.533, 9.768, 7.935], [0.601, 4.796, 11.564], [4.379, 6.017, 6.172], [8.718, 5.629, 11.342], [1.183, 1.844, 7.011], [1.651, 0.225, 11.499], [1.318, 3.878, 14.12], [9.567, 0.551, 14.818], [5.341, 3.475, 5.913], [5.804, 10.382, 9.635], [7.855, 5.669, 12.711], [3.704, 10.429, 7.688], [3.813, 7.754, 8.141], [4.266, 10.162, 11.787], [10.45, 6.807, 9.824], [9.352, 4.511, 7.578], [2.787, 3.875, 6.274], [1.47, 5.01, 12.938], [4.206, 8.718, 5.794], [2.229, 3.75, 15.483], [10.323, 9.531, 9.357], [7.805, 4.166, 13.294], [0.179, 1.378, 15.578], [6.537, 0.903, 12.133], [7.197, 1.58, 5.635], [6.537, 8.773, 11.426], [3.275, 4.292, 9.331], [8.335, 6.717, 13.832], [8.646, 0.603, 7.628], [4.12, 3.678, 10.529], [1.56, 3.396, 7.222], [2.054, 3.38, 8.767], [3.3, 7.277, 9.58], [3.036, 4.762, 12.505], [0.498, 8.3, 10.194], [3.154, 0.765, 11.304], [2.115, 8.283, 9.99], [7.62, 7.162, 7.933], [9.89, 1.242, 5.392], [4.726, 0.668, 8.718], [5.83, 10.251, 11.268], [3.208, 2.043, 12.322], [8.622, 8.436, 7.93], [0.909, 9.802, 12.624], [7.028, 6.953, 9.461], [3.617, 1.198, 9.816], [5.266, 3.565, 12.916], [9.582, 4.357, 9.174], [0.354, 4.46, 6.943], [0.236, 8.581, 11.774], [4.675, 0.869, 5.458], [4.265, 4.461, 6.627], [10.142, 10.47, 13.382], [3.661, 10.243, 6.063], [2.694, 5.777, 9.601], [8.454, 5.859, 7.349], [1.582, 6.455, 13.614], [5.608, 1.663, 7.795], [6.426, 6.256, 12.048], [6.298, 7.531, 7.046], [1.454, 7.178, 18.012], [6.502, 1.51, 24.606], [2.303, 10.062, 16.61], [5.064, 1.509, 23.08], [8.322, 3.164, 18.59], [10.32, 5.004, 23.076], [6.177, 10.258, 22.793], [8.947, 5.003, 24.544], [3.651, 6.764, 22.6], [10.314, 1.508, 23.077], [6.99, 10.312, 19.364], [5.062, 8.51, 23.086], [3.649, 10.262, 22.597], [7.65, 10.257, 24.178], [8.909, 3.248, 22.592], [3.869, 6.724, 20.508], [7.652, 6.756, 24.178], [7.653, 3.253, 24.176], [8.976, 9.786, 15.708], [0.586, 1.451, 20.939], [3.691, 8.514, 24.558], [6.846, 2.46, 13.525], [1.99, 9.376, 13.752], [8.903, 6.758, 22.593], [5.121, 10.215, 20.027], [1.351, 10.076, 20.636], [1.25, 8.509, 24.605], [9.346, 6.703, 19.062], [2.4, 6.758, 24.182], [2.885, 5.672, 17.576], [6.186, 3.257, 22.784], [7.226, 3.681, 20.115], [4.516, 4.412, 18.14], [1.18, 3.356, 20.414], [0.936, 3.256, 22.785], [6.508, 5.004, 24.606], [5.79, 4.017, 16.595], [3.309, 7.365, 16.213], [2.37, 5.438, 19.666], [2.402, 3.256, 24.179], [4.915, 5.05, 20.899], [5.069, 8.407, 20.918], [0.929, 6.758, 22.792], [7.25, 8.1, 17.69], [0.927, 10.259, 22.791], [0.624, 6.771, 19.951], [2.398, 10.26, 24.182], [8.943, 8.508, 24.548], [2.282, 8.069, 20.353], [5.459, 7.793, 16.887], [3.693, 1.509, 24.554], [3.658, 3.255, 22.596], [5.353, 3.332, 19.83], [6.178, 6.759, 22.794], [1.256, 5.006, 24.605], [10.314, 8.509, 23.078], [5.069, 5.006, 23.081], [2.633, 2.251, 15.896], [0.189, 5.078, 20.984], [10.386, 8.532, 20.933], [8.899, 10.259, 22.591], [6.239, 2.433, 18.058], [5.086, 1.582, 20.815], [6.503, 8.508, 24.608], [4.195, 7.165, 18.544], [2.393, 2.596, 19.094], [1.25, 1.512, 24.606], [5.904, 9.151, 15.498], [2.713, 8.921, 18.161], [5.864, 6.018, 16.028], [3.696, 5.007, 24.55], [8.943, 1.503, 24.551], [1.463, 4.446, 16.754], [8.856, 1.406, 17.761], [10.308, 3.292, 18.968], [7.73, 4.455, 17.199], [5.952, 2.504, 15.316], [4.152, 6.394, 14.075], [3.638, 4.65, 15.526], [1.081, 7.94, 15.285], [0.824, 9.95, 18.731], [7.65, 8.859, 13.834], [4.826, 9.616, 17.979], [8.252, 1.392, 14.453], [3.559, 0.34, 14.921], [7.141, 0.13, 17.198], [0.993, 1.528, 17.604], [8.026, 8.033, 20.365], [8.764, 6.54, 16.907], [3.11, 10.354, 19.66]]}, "structure_after_r2SCAN": {"cell_angstrom": [10.5, 10.5, 30.0], "elements": "Si O O Si Si Si Si O O Si Si O Si O O O O O O Si O O Si O O O O Si O Si O Si O O O O O O Si O O O Si O Si O Si Si O Si O Si Si O O Si O O O O O O O Si O Si O O O O O O O O O Hf Hf Hf O O O Hf O Hf O Hf O Hf Hf Hf O O O Hf O O Hf Hf O O Hf Hf O O O Hf O O Hf O O Hf O O O O O Hf Hf O O Hf O O Hf O O Hf Hf O O O O O O O O O O O Hf O O O O O O O O Pb O Pb O Pb O O Pb Th Th Pb Pb O", "tags": "000110000011010101110110011001011111011101001111100011011110010010101010121212222212222122112112112121211122111211212122112212222111211211211122111111111111111111", "positions_angstrom": [[0.76, 0.581, 6.085], [4.452, 4.374, 8.251], [8.65, 3.185, 6.974], [3.932, 3.439, 12.094], [10.002, 5.349, 10.441], [4.683, 7.5, 6.785], [5.706, 1.906, 6.178], [0.191, 9.733, 6.792], [2.17, 0.05, 5.433], [8.631, 1.666, 6.385], [6.17, 7.208, 10.792], [4.567, 7.235, 10.565], [9.533, 9.768, 7.935], [0.596, 4.732, 11.51], [4.379, 6.017, 6.172], [8.747, 5.655, 11.367], [1.183, 1.844, 7.011], [1.617, 0.229, 11.491], [1.208, 3.758, 14.06], [9.442, 0.445, 14.761], [5.341, 3.475, 5.913], [5.792, 10.338, 9.602], [7.827, 5.545, 12.696], [3.704, 10.429, 7.688], [3.813, 7.754, 8.141], [4.228, 10.07, 11.731], [10.444, 6.798, 9.802], [9.352, 4.511, 7.578], [2.787, 3.875, 6.274], [1.411, 4.918, 12.918], [4.206, 8.718, 5.794], [2.084, 3.59, 15.441], [10.328, 9.529, 9.346], [7.832, 4.003, 13.178], [0.024, 1.296, 15.529], [6.486, 0.84, 12.084], [7.197, 1.58, 5.635], [6.519, 8.708, 11.389], [3.27, 4.29, 9.33], [8.222, 6.538, 13.902], [8.646, 0.603, 7.628], [4.096, 3.664, 10.526], [1.56, 3.396, 7.222], [2.054, 3.38, 8.767], [3.291, 7.263, 9.575], [2.983, 4.673, 12.52], [0.49, 8.287, 10.184], [3.141, 0.718, 11.296], [2.112, 8.273, 9.994], [7.62, 7.162, 7.933], [9.89, 1.242, 5.392], [4.726, 0.668, 8.718], [5.797, 10.173, 11.231], [3.254, 1.978, 12.327], [8.622, 8.436, 7.93], [0.818, 9.821, 12.596], [7.03, 6.909, 9.446], [3.619, 1.184, 9.817], [5.278, 3.577, 12.871], [9.582, 4.357, 9.174], [0.354, 4.46, 6.943], [0.196, 8.572, 11.751], [4.675, 0.869, 5.458], [4.265, 4.461, 6.627], [10.012, 10.51, 13.27], [3.661, 10.243, 6.063], [2.671, 5.77, 9.572], [8.454, 5.859, 7.349], [1.504, 6.36, 13.601], [5.608, 1.663, 7.795], [6.422, 6.164, 12.008], [6.298, 7.531, 7.046], [1.319, 6.992, 17.954], [6.305, 1.28, 24.542], [2.164, 9.908, 16.583], [4.867, 1.278, 23.016], [8.167, 2.945, 18.534], [10.123, 4.774, 23.012], [5.979, 10.027, 22.73], [8.75, 4.772, 24.48], [3.454, 6.534, 22.537], [10.117, 1.278, 23.013], [6.859, 10.09, 19.33], [4.865, 8.28, 23.022], [3.452, 10.032, 22.534], [7.452, 10.027, 24.114], [8.712, 3.018, 22.529], [3.708, 6.506, 20.456], [7.455, 6.526, 24.115], [7.456, 3.023, 24.112], [8.947, 9.59, 15.592], [0.413, 1.221, 20.871], [3.494, 8.284, 24.494], [6.771, 2.357, 13.479], [1.846, 9.375, 13.76], [8.705, 6.528, 22.53], [4.98, 9.999, 19.988], [1.2, 9.851, 20.595], [1.053, 8.279, 24.541], [9.202, 6.478, 19.005], [2.202, 6.528, 24.119], [2.741, 5.474, 17.536], [5.988, 3.026, 22.721], [7.072, 3.472, 20.049], [4.367, 4.198, 18.098], [1.006, 3.135, 20.379], [0.739, 3.026, 22.721], [6.311, 4.774, 24.542], [5.644, 3.824, 16.561], [3.196, 7.218, 16.188], [2.213, 5.241, 19.596], [2.204, 3.026, 24.116], [4.739, 4.817, 20.842], [4.909, 8.183, 20.855], [0.732, 6.528, 22.728], [7.156, 7.913, 17.617], [0.73, 10.029, 22.728], [0.47, 6.556, 19.892], [2.2, 10.029, 24.118], [8.746, 8.278, 24.485], [2.13, 7.86, 20.302], [5.337, 7.593, 16.879], [3.495, 1.279, 24.491], [3.461, 3.025, 22.533], [5.198, 3.118, 19.782], [5.98, 6.529, 22.731], [1.059, 4.776, 24.542], [10.116, 8.279, 23.014], [4.872, 4.776, 23.018], [2.486, 2.091, 15.861], [0.039, 4.864, 20.926], [10.222, 8.312, 20.865], [8.702, 10.029, 22.528], [6.105, 2.208, 17.987], [4.932, 1.368, 20.759], [6.306, 8.277, 24.544], [4.075, 6.934, 18.499], [2.236, 2.404, 19.06], [1.053, 1.282, 24.543], [5.798, 8.949, 15.474], [2.574, 8.725, 18.118], [5.73, 5.823, 16.016], [3.499, 4.777, 24.486], [8.746, 1.273, 24.487], [1.299, 4.274, 16.704], [8.75, 1.175, 17.739], [10.149, 3.076, 18.913], [7.605, 4.238, 17.137], [5.775, 2.398, 15.201], [4.074, 6.278, 14.093], [3.49, 4.49, 15.5], [0.94, 7.847, 15.254], [0.691, 9.74, 18.684], [7.532, 8.675, 13.86], [4.69, 9.392, 17.952], [8.046, 1.213, 14.534], [3.468, 0.214, 14.939], [7.068, -0.105, 17.162], [0.85, 1.331, 17.577], [7.868, 7.83, 20.32], [8.668, 6.309, 16.834], [2.97, 10.135, 19.625]]}, "run_times": ["melt and quench of 2 cells with the learned potential PET-MAD, 64 runs (162 atoms): 2,107 to 6,017 s each on 4 vCPUs (AMD EPYC, Intel Xeon).", "r²SCAN relaxation, 128 runs (162 atoms): 150 to 1,161 s each on 16 vCPUs (AMD EPYC, Intel Xeon).", "HSE06 single point, 4 runs (162 atoms): 513 to 1,019 s each on 16 vCPUs (AMD EPYC, Intel Xeon)."]}